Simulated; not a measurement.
{"formula": "Tl2Te3", "space_group": "Cc", "property": "the gap and the moments in a hybrid functional", "method": {"name": "a hybrid functional, starting from the crystal as relaxed in r²SCAN+rVV10", "program": "dft", "settings": {"hybrid": "r2SCANh"}, "run_in": "r²SCANh", "as_run": ["The DFT code calculated the crystal as relaxed in r²SCAN+rVV10, with no atom moved, in r²SCANh, which has 10% exact exchange at every range, with the rest of exchange and correlation from r²SCAN."], "in_general": "Bands and any moments are made self-consistent in the hybrid from the ground state's magnetic order, with atoms held and without spin–orbit coupling. The less a crystal screens, the more exact exchange it needs. In our tests against 125 nonmagnetic solids' measured gaps, HSE06 was mostly nearer where PBE0 gave under 5 eV, which averaged 0.5 too wide. PBE0 was nearer above. Beyond 6.5 eV both fell short. The DFT code gives the levels and the moments, and our own scripts find the band edges among them.", "caveats": ["Spin–orbit coupling, which is left out, may narrow or close this gap. In our tests on 202 insulators with thallium, pooled over methods from PBE and r²SCAN to hybrids and G₀W₀, it took 0.15 eV off the gap in the median, and up to 1.0."]}, "notes": ["The DFT code calculated the crystal as relaxed in r²SCAN+rVV10, with no atom moved, in r²SCANh, which has 10% exact exchange at every range, with the rest of exchange and correlation from r²SCAN."], "values": {"band_gap_by_r²SCANh_in_eV": 0.86}, "structure": {"cell": {"a": 12.005, "b": 6.732, "c": 10.298, "beta": 123}, "sites": [["Tl", "4a", 0, 0.0127, 0], ["Tl", "4a", 0.0747, 0.4112, 0.7403], ["Te", "4a", 0.266, 0.2326, 0.5206], ["Te", "4a", 0.2852, 0.3537, 0.1375], ["Te", "4a", 0.3308, 0.0511, 0.8013]], "relaxed_in": "r²SCAN+rVV10", "starting_structure": "a calculated one from the Materials Project"}, "notes_on_the_results": {"notes": ["Band gap (r²SCANh): 0.86 eV, indirect, from a point near k = (0.42, 0, −0.56) to a point near k = (0, 0.44, 0). The least direct gap is 1.27 eV, at a point near k = (0.15, 0.54, −0.01). Spin–orbit coupling, which is left out, may narrow or close this gap. In our tests on 202 insulators with thallium, pooled over methods from PBE and r²SCAN to hybrids and G₀W₀, it took 0.15 eV off the gap in the median, and up to 1.0. r²SCAN+rVV10's own gap is 0.51 eV, and its least direct gap is 0.86 eV. Here k is in the reciprocal axes of the conventional cell."]}, "run_times": {"this_calculation": ["r²SCANh single point (10 atoms, 48 k-points): 70 s on 16 vCPUs (Intel Xeon).", "r²SCANh single point with band energies (10 atoms, 48 k-points, bands at 12 k-points): 62 s on 16 vCPUs (AMD EPYC).", "Together these used 35 vCPU-minutes."]}}